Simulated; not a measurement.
{"formula": "Y4Te3Se", "space_group": "R-3m", "property": "electric field gradients and quadrupole couplings", "method": {"name": "r²SCAN+rVV10", "program": "dft", "known_error": "In our tests on 74 crystals, 83 quadrupole couplings of various elements lay typically 10% from the measured ones, and within 25% four times in five, though small ones can be far off."}, "notes": ["The gradients are for atoms at rest. Vzz is the tensor's principal value of largest size. A site's number counts its element's sites in the structure's order.", "Spin–orbit coupling is left out, which can move the gradients at and beside Te. In our tests it moved some heavy elements' by next to nothing, and Bi's in Bi₂Se₃ by over half."], "caution": "Some of these results are doubtful; see the notes after them.", "values": {"sites": {"Y1": {"Vzz_1e21_V_per_m2": 0.65, "asymmetry": 0.0}, "Y2": {"Vzz_1e21_V_per_m2": -0.3, "asymmetry": 0.0}, "Te1": {"Vzz_1e21_V_per_m2": 2.27, "asymmetry": 0.0}, "Te2": {"Vzz_1e21_V_per_m2": 2.35, "asymmetry": 0.0}, "Se": {"Vzz_1e21_V_per_m2": -2.51, "asymmetry": 0.0, "Vzz_axis": "along c"}}}, "structure": {"cell": {"a": 4.261, "c": 42.146}, "sites": [["Y", "6c", 0, 0, 0.1321], ["Y", "6c", 0, 0, 0.3746], ["Te", "3a", 0, 0, 0], ["Te", "6c", 0, 0, 0.2471], ["Se", "3b", 0, 0, 0.5]], "relaxed_in": "r²SCAN+rVV10", "starting_structure": "a calculated one from the Alexandria database"}, "ground_state": {"method": "r²SCAN+rVV10", "program": "dft", "energy_above_hull_meV_per_atom": 45, "magnetic_order": "none"}, "notes_on_the_results": {"notes": ["By Löwdin's projections, Se's p orbital along the axis of Vzz holds 1.57 electrons, and the two across it 1.53 each on average. These counts move charge from anions to cations, so they compare only between sites with like neighbours, and to about 0.03 electron. In our tests an imbalance of under 0.2 electron followed the gradient poorly.", "At Y1, Y2, Te1 and Te2, a coarser mesh of k-points may change the gradient by up to a quarter, or by 0.04 × 10²¹ V/m² where it is small."]}, "run_times": {"this_property": ["r²SCAN+rVV10 single point with electric field gradients, 2 runs (8 atoms): 16 s (1,024 k-points) and 24 s (2,000 k-points) on 16 vCPUs (Intel Xeon).", "r²SCAN+rVV10 single point (8 atoms, 432 k-points): 51 s on 4 vCPUs (Intel Xeon).", "Together these used 14 vCPU-minutes."]}}